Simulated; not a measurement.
{"formula": "YWO4", "space_group": "Cmmm", "property": "orbital make-up of the electronic states", "method": {"name": "r²SCAN+U (U = 3 eV on W), with Löwdin's projections of the states", "program": "our DFT code", "known_error": "In our tests on eleven compounds of Cr to Ni, VASP's U, which acts on other orbitals than our DFT code's, gave the d states 1 to 9 points more of the valence edge, in one made the lowest empty state another band's, and moved the d states' centre up by up to 0.4 eV and the anion's p down by up to 0.6 in the five where those were compared, while another choice of orbitals often changes a share by 10 to 60% of itself."}, "notes": ["Our DFT code projects the states on free atoms' orbitals, made orthogonal by Löwdin's method, and our own script averages over energy, so counts and shares are approximate.", "A shell's centre is the mean energy of the middle 80% of its filled states, over all its element's atoms, and its marks are the means around their 10% and 90% points. Its count includes its share of the bonds, so a formally empty shell has one too.", "What a shell has below the lowest energy that is counted, as in the 2s bands of N, O and F, is left out, so its count can be short.", "Energies are from the valence-band top, and states are counted down to −12 eV. A shell may have gaps between its marks, so its centre is a mean and needn't be a level. Weight in a distant band can pull a mark far out, and the centre too.", "The U lowers the filled states of the shell that it acts on and raises the empty ones, so these figures depend on its size.", "The shares of the highest filled and the lowest empty state are means over any states that are degenerate with them. Those within 0.3 eV can differ, since a flatter band nearby can outweigh that state.", "The rest of the states lies in shells that aren't named, such as most elements' outer s, or in no orbital, as between the atoms. Most metals' empty p shells aren't projected on, so their neighbours' counts and shares take in part of that weight.", "The d shell of Y is wide enough to take in part of the neighbours' states, so its weight in the filled states can be too high.", "These states are calculated without spin–orbit coupling, which would split W 5d.", "The remaining notes are on the crystal's structure and ground state.", "The gap in r²SCAN+U may be too narrow, but a U on Mo or W can also open a gap in a crystal that is really a metal.", "The magnetic orders were compared without spin–orbit coupling, which is strong on W, and can change which is lowest.", "r²SCAN+U can choose the wrong magnetic order, or give one to a crystal that really has none.", "A U can give moments to a compound with one d electron that really has none, as it does the metal SrVO₃, and VO₂, whose ions really pair."], "caution": "The crystal's structure or ground state is in some doubt; see the notes after the results.", "values": {"filled_shells": {"Y 4d": {"electrons_per_atom": 1.1, "centre_eV": -4.22, "lower_mark_eV": -6.1, "upper_mark_eV": -2.3}, "W 5d": {"electrons_per_atom": 3.2, "centre_eV": -4.43, "lower_mark_eV": -6.3, "upper_mark_eV": -0.5}, "O 2p": {"electrons_per_atom": 4.9, "centre_eV": -3.58, "lower_mark_eV": -5.8, "upper_mark_eV": -1.8}}, "shares_within_0.3_eV_of_the_valence_band_top_percent": {"W 5d": 53, "O 2p": 41, "Y 4d": 1, "the rest": 5}, "shares_within_0.3_eV_of_the_conduction_band_bottom_percent": {"W 5d": 68, "O 2p": 16, "Y 4d": 15, "the rest": 1}, "shares_of_the_highest_filled_state_percent": {"W 5d": 50, "O 2p": 44, "Y 4d": 1, "the rest": 5}, "shares_of_the_lowest_empty_state_percent": {"W 5d": 66, "Y 4d": 19, "O 2p": 14, "the rest": 1}}, "structure": {"cell": {"a": 6.79, "b": 6.983, "c": 3.308}, "sites": [["Y", "2a", 0, 0, 0], ["W", "2c", 0.5, 0, 0.5], ["O", "4h", 0.2215, 0, 0.5], ["O", "4i", 0, 0.3241, 0]], "relaxed_in": "r²SCAN+U (U = 3 eV on W)", "starting_structure": "a calculated one from the Alexandria database"}, "ground_state": {"method": "r²SCAN+U", "program": "our DFT code", "energy_above_hull_meV_per_atom": 74, "magnetic_order": "antiferromagnetic"}, "notes_on_the_results": {"notes": ["The remaining notes are on the crystal's structure and ground state.", "One compound that might be among its lowest competing phases, W₈O₂₁ (from the Materials Project, space group Pbam, with 116 atoms in its primitive cell), went uncalculated, so the energy above the hull may be too low.", "Another structure of this formula, one built by analogy in space group P2/c, lies 70 meV per atom below the crystal.", "The electrons with a U may settle in several states, and this is the lowest that a search found in this cell.", "A U works against bonds between atoms of Mo or W, and favours moments in their place: in our tests with r²SCAN, it removed the pairs of MoO₂'s measured structure, and took the real La₂Mo₂O₇ from 9 to 67 meV per atom above the hull. Here such atoms have moments and lie near enough to bond, so those moments, the structure and any gap may be false, and the crystal may seem more stable than it is."]}, "run_times": {"this_property": ["Our DFT code, r²SCAN+U single point with density of states (24 atoms, 96 k-points, 544-point k-mesh for the density of states, spin-polarised): 81 s on 16 vCPUs (AMD EPYC)."]}}